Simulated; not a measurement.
{"formula": "CrCoIrAl", "space_group": "F-43m", "property": "Bader charges", "method": {"name": "r²SCAN, with Bader's analysis of the density", "program": "our DFT code", "known_error": "In our tests on over 100 crystals, our DFT code's and VASP's mean charges of an element differed by 0.01 e in the median, and by about 0.3 e at most, in perchlorates, where our DFT code's match a calculation with all the electrons."}, "notes": ["A Bader charge is not an oxidation state: in a salt it's usually smaller, and in an alloy it also counts how the atoms share the space.", "Our own script averages the atoms' charges, and gives any maximum of the density on a bond between two like atoms of a non-metal or metalloid to those atoms.", "Electrons between the atoms, as in an electride, count as an atom's unless the density has a maximum there.", "The values leave out spin–orbit coupling.", "The remaining notes are on the crystal's structure and ground state.", "r²SCAN puts the magnetic metals Cr, Fe and Co too low in energy beside many of their compounds, so one that has been made can seem unstable, most of all where that element is among its competing phases.", "r²SCAN can give a metal moments that are too large, or that the real one lacks, and can choose the wrong order."], "caution": "The crystal's structure or ground state is in some doubt; see the notes after the results.", "values": {"mean_charges_e": {"Cr": 0.93, "Co": -0.46, "Ir": -2.56, "Al": 2.09}, "mean_basin_volumes_Å3": {"Cr": 9.5, "Co": 13.0, "Ir": 23.4, "Al": 4.8}}, "structure": {"cell": {"a": 5.876}, "sites": [["Cr", "4a", 0, 0, 0], ["Co", "4c", 0.25, 0.25, 0.25], ["Ir", "4d", 0.75, 0.75, 0.75], ["Al", "4b", 0.5, 0.5, 0.5]], "relaxed_in": "r²SCAN", "starting_structure": "a calculated one from the Open Quantum Materials Database"}, "ground_state": {"method": "r²SCAN", "program": "our DFT code", "energy_above_hull_meV_per_atom": 72, "magnetic_order": "ferromagnetic", "kind_of_order_is_decided_in_this_method": false}, "notes_on_the_results": {"notes": ["The remaining notes are on the crystal's structure and ground state.", "The magnetic order is undecided, since the lowest states are too close to rank with confidence."]}, "run_times": {"this_property": ["Our DFT code, r²SCAN single point with Bader charges (4 atoms, 16×16×16 k-mesh, spin-polarised): 78 s on 4 vCPUs (Intel Xeon)."]}}